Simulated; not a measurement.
{"material": "Au(001) on Li₃PO₄(010) (lithiophosphate structure)", "family": "metal films on oxides and halides", "design": {"metal": "Au(001)", "substrate": "Li3PO4(010)"}, "interface": "Au(001) on Li₃PO₄(010) (lithiophosphate structure)", "metal_structure": "fcc", "model": "A clean film on a clean face, at 0 K. It is strained to a common cell with at least six of its atoms to a layer, and never to a smaller one or a multiple of that, even where the two lattices match, so it usually meets the face at many different sites. The work of adhesion is the work to part them, or twice the metal's surface energy if that is less. The contact angle follows from it by the Young–Dupré equation.", "method": "r²SCAN+rVV10 with PAW at 450 eV, in the DFT code. The learned potential PET-MAD searched for the face's reconstruction and the film's placing, and DFT relaxed the lowest that it found, with the ceramic's lower half held and the film's outer layers rigid. There is no dipole correction. Each material's crystal and surface energy, and an insulator's band edges, were calculated once beforehand, and aren't among this design's timed runs.", "check_against_measurements": {"summary": "The work of adhesion was compared with published wetting, mostly read at second hand (Harding 1970, Ogino 1973, Li 1992, Gladkikh 2015, and others). Nearly all is of liquid drops, whose works were divided by 0.78, the median ratio of the liquids' measured tensions to the calculated surface energies. On 46 pairs, changes were 0.73 J/m² off, against 0.84 for predicting none, but changes of substrate alone were no better than predicting none, and Fe, Co and Ni on silica came out about 1 J/m² too low. So the least change is supported only for a change of metal. A single contact angle, fitted to all pairs, does better, at 0.60. Pairs that reacted in the laboratory were left out, though some are allowed here, such as Ti on MgO. The angle was not scored, and the height and the barrier are unchecked. Three pairs that were found later, on Y₂O₃ and BaTiO₃, were missed by 0.4 to 0.6 J/m², and leave those figures nearly as they are. Only 16 of the listed crystals were compared, so the rest are unchecked, as are films of Sb, Bi and compounds.", "properties": {"work of adhesion": {"bar": "missed, with an error in a change of 0.73 J/m² where at most 0.45 was allowed, and 73% of signs right where 80% were needed", "least_change_taken_as_resolved": "0.8 J/m²"}}, "failed": {"a work of adhesion's change between two substrates": "an error in a change of 0.68 J/m², against a bar of 0.45 and 0.60 for predicting no change"}}, "work_of_adhesion_J_per_m2": 0.58, "work_to_part_J_per_m2": 0.58, "work_to_part_before_sides_relax_J_per_m2": 0.62, "work_to_part_by_PET_MAD_J_per_m2": 0.24, "given_back_as_sides_relax_J_per_m2": {"film": 0.01, "ceramic": 0.02}, "contact_angle_degrees": 126, "metal_surface_energy_J_per_m2": 1.39, "ceramic_surface_energy_mean_of_both_faces_J_per_m2": 0.69, "first_layer_above_highest_ceramic_atom_angstrom": 2.61, "first_layer_to_nearest_ceramic_atom": {"Au–Li": {"least_angstrom": 2.75, "mean_angstrom": 2.96, "film_atoms": 10, "film_atoms_near_the_least": 8, "near_means_within_angstrom": 0.35}, "Au–O": {"least_angstrom": 2.57, "mean_angstrom": 2.99, "film_atoms": 10, "film_atoms_near_the_least": 6, "near_means_within_angstrom": 0.35}, "Au–P": {"least_angstrom": 3.59, "mean_angstrom": 3.92, "film_atoms": 10, "film_atoms_near_the_least": 6, "near_means_within_angstrom": 0.35}}, "in_the_top_angstrom_of_a_cell_of_the_bare_face": "3 O, 3 Li and 1 P", "area_angstrom2": 87.5, "film_principal_strains": [0.0444, -0.0038], "angle_as_laid_between_film_shortest_in_plane_bond_and_face_shortest_repeat_degrees": 0.0, "k_mesh": [4, 2, 1], "electron_barrier_with_HSE06_edges_eV": 4.8, "ceramic_HSE06_gap_on_its_mesh_eV": 8.09, "barrier_range_over_the_middle_atoms_eV": 0.23, "barrier_definition": "The bulk's HSE06 conduction edge, lined up on the electrostatic potential at the slab's middle atoms, less the slab's r²SCAN+rVV10 Fermi level. The range is the span of those atoms' line-ups. That span is between single sites of a thin, relaxed slab, and isn't the mean's error. In 173 test designs the innermost atoms alone moved the mean by at most about 0.25 eV.", "bulk_HSE06_and_r2SCAN_edges_seconds_on_16_CPUs": 37, "crystals": ["Li₃PO₄ is indexed in Pmn21, with a = 6.056 Å, b = 5.193 Å, c = 4.814 Å, as DFT relaxed it. It started from the Crystallography Open Database's entry 9012500, which PET-MAD relaxed first."], "structure_relaxed_by_PET_MAD": {"cell_angstrom": [[0.0, 6.056, 0.0], [-14.442, 0.0, 0.0], [0.0, 0.0, 28.21]], "elements": ["Li", "Li", "Li", "Li", "Li", "Li", "O", "O", "O", "O", "O", "O", "O", "O", "O", "P", "P", "P", "Li", "Li", "Li", "O", "O", "O", "O", "O", "O", "Li", "Li", "Li", "P", "P", "P", "O", "O", "O", "O", "O", "O", "O", "O", "O", "Li", "Li", "Li", "Li", "Li", "Li", "Li", "Li", "Li", "Li", "Li", "Li", "O", "O", "O", "O", "O", "O", "O", "O", "O", "P", "P", "P", "Li", "Li", "Li", "O", "O", "O", "O", "O", "O", "Li", "Li", "Li", "P", "P", "P", "O", "O", "O", "O", "O", "O", "O", "O", "O", "Li", "Li", "Li", "Li", "Li", "Li", "Au", "Au", "Au", "Au", "Au", "Au", "Au", "Au", "Au", "Au", "Au", "Au", "Au", "Au", "Au", "Au", "Au", "Au", "Au", "Au", "Au", "Au", "Au", "Au", "Au", "Au", "Au", "Au", "Au", "Au", "Au", "Au", "Au", "Au", "Au", "Au", "Au", "Au", "Au", "Au"], "positions_angstrom": [[-9.55, 1.494, 5.554], [-4.736, 1.494, 5.554], [-14.364, 1.494, 5.554], [-9.55, 4.559, 5.559], [-4.736, 4.559, 5.559], [-14.364, 4.559, 5.559], [-7.692, 1.28, 5.5], [-2.878, 1.28, 5.5], [-12.506, 1.28, 5.5], [-7.691, 4.775, 5.501], [-2.877, 4.775, 5.501], [-12.505, 4.775, 5.501], [-5.634, 0.001, 6.161], [-0.82, 0.001, 6.161], [-10.448, 0.001, 6.161], [-7.188, 6.056, 6.186], [-2.374, 6.056, 6.186], [-12.002, 6.056, 6.186], [-7.221, 3.028, 6.254], [-2.407, 3.028, 6.254], [-12.035, 3.028, 6.254], [-5.253, 3.028, 6.551], [-0.439, 3.028, 6.551], [-10.067, 3.028, 6.551], [-7.653, 6.055, 7.674], [-2.839, 6.055, 7.674], [-12.467, 6.055, 7.674], [-9.625, 6.056, 7.948], [-4.811, 6.056, 7.948], [-14.439, 6.056, 7.948], [-9.577, 3.028, 8.024], [-4.763, 3.028, 8.024], [-14.391, 3.028, 8.024], [-8.04, 3.029, 8.049], [-3.226, 3.029, 8.049], [-12.854, 3.029, 8.049], [-5.282, 1.761, 8.741], [-0.468, 1.761, 8.741], [-10.096, 1.761, 8.741], [-5.282, 4.295, 8.741], [-0.468, 4.295, 8.741], [-10.096, 4.295, 8.741], [-7.213, 1.497, 8.813], [-2.399, 1.497, 8.813], [-12.027, 1.497, 8.813], [-7.213, 4.559, 8.813], [-2.399, 4.559, 8.813], [-12.027, 4.559, 8.813], [-9.629, 1.532, 10.617], [-4.8, 1.529, 10.612], [-14.439, 1.53, 10.621], [-9.63, 4.526, 10.618], [-4.8, 4.53, 10.613], [-14.44, 4.528, 10.623], [-7.697, 1.27, 10.681], [-2.868, 1.268, 10.684], [-12.503, 1.269, 10.692], [-7.695, 4.79, 10.682], [-2.867, 4.79, 10.685], [-12.502, 4.789, 10.693], [-5.639, 0.003, 11.376], [-0.817, 0.002, 11.4], [-10.45, 0.002, 11.396], [-7.177, 0.002, 11.399], [-2.357, 0.002, 11.41], [-11.991, 0.001, 11.415], [-7.214, 3.029, 11.469], [-2.398, 3.029, 11.484], [-12.057, 3.028, 11.498], [-5.253, 3.03, 11.74], [-0.432, 3.029, 11.763], [-10.081, 3.029, 11.768], [-7.671, 0.002, 12.87], [-2.863, 0.002, 12.875], [-12.485, 0.001, 12.885], [-9.62, 0.001, 13.185], [-4.81, 0.003, 13.182], [-14.451, 0.001, 13.218], [-9.586, 3.029, 13.237], [-4.776, 3.03, 13.218], [-14.426, 3.029, 13.25], [-8.041, 3.03, 13.253], [-3.229, 3.03, 13.248], [-12.877, 3.03, 13.295], [-5.288, 1.75, 13.91], [-0.515, 1.75, 13.934], [-10.099, 1.75, 13.938], [-5.288, 4.31, 13.91], [-0.515, 4.307, 13.934], [-10.101, 4.307, 13.939], [-7.166, 1.517, 13.919], [-2.402, 1.512, 13.963], [-11.988, 1.516, 13.946], [-7.166, 4.544, 13.921], [-2.402, 4.548, 13.962], [-11.99, 4.543, 13.949], [-24.254, 7.541, 16.564], [-21.375, 7.539, 16.682], [-18.483, 7.545, 16.597], [-15.592, 7.542, 16.6], [-27.154, 7.528, 16.669], [-24.255, 10.592, 16.566], [-21.376, 10.581, 16.685], [-18.485, 10.584, 16.598], [-15.593, 10.582, 16.6], [-27.154, 10.598, 16.672], [-25.698, 9.063, 18.607], [-22.85, 9.062, 18.615], [-19.919, 9.062, 18.636], [-17.044, 9.063, 18.592], [-14.169, 9.062, 18.631], [-25.691, 6.036, 18.623], [-22.852, 6.035, 18.618], [-19.917, 6.035, 18.647], [-17.045, 6.035, 18.585], [-14.178, 6.035, 18.649], [-24.273, 7.551, 20.66], [-21.385, 7.551, 20.66], [-18.496, 7.551, 20.66], [-15.608, 7.551, 20.66], [-27.162, 7.551, 20.66], [-24.273, 10.58, 20.66], [-21.385, 10.58, 20.66], [-18.496, 10.58, 20.66], [-15.608, 10.58, 20.66], [-27.162, 10.58, 20.66], [-25.717, 9.066, 22.71], [-22.829, 9.066, 22.71], [-19.94, 9.066, 22.71], [-17.052, 9.066, 22.71], [-14.164, 9.066, 22.71], [-25.717, 6.037, 22.71], [-22.829, 6.037, 22.71], [-19.94, 6.037, 22.71], [-17.052, 6.037, 22.71], [-14.164, 6.037, 22.71]]}, "structure_relaxed_by_DFT": {"cell_angstrom": [[0.0, 6.056, 0.0], [-14.442, 0.0, 0.0], [0.0, 0.0, 28.21]], "elements": ["Li", "Li", "Li", "Li", "Li", "Li", "O", "O", "O", "O", "O", "O", "O", "O", "O", "P", "P", "P", "Li", "Li", "Li", "O", "O", "O", "O", "O", "O", "Li", "Li", "Li", "P", "P", "P", "O", "O", "O", "O", "O", "O", "O", "O", "O", "Li", "Li", "Li", "Li", "Li", "Li", "Li", "Li", "Li", "Li", "Li", "Li", "O", "O", "O", "O", "O", "O", "O", "O", "O", "P", "P", "P", "Li", "Li", "Li", "O", "O", "O", "O", "O", "O", "Li", "Li", "Li", "P", "P", "P", "O", "O", "O", "O", "O", "O", "O", "O", "O", "Li", "Li", "Li", "Li", "Li", "Li", "Au", "Au", "Au", "Au", "Au", "Au", "Au", "Au", "Au", "Au", "Au", "Au", "Au", "Au", "Au", "Au", "Au", "Au", "Au", "Au", "Au", "Au", "Au", "Au", "Au", "Au", "Au", "Au", "Au", "Au", "Au", "Au", "Au", "Au", "Au", "Au", "Au", "Au", "Au", "Au"], "positions_angstrom": [[-9.55, 1.494, 5.554], [-4.736, 1.494, 5.554], [-14.364, 1.494, 5.554], [-9.55, 4.559, 5.559], [-4.736, 4.559, 5.559], [-14.364, 4.559, 5.559], [-7.692, 1.28, 5.5], [-2.878, 1.28, 5.5], [-12.506, 1.28, 5.5], [-7.691, 4.775, 5.501], [-2.877, 4.775, 5.501], [-12.505, 4.775, 5.501], [-5.634, 0.001, 6.161], [-0.82, 0.001, 6.161], [-10.448, 0.001, 6.161], [-7.188, 6.056, 6.186], [-2.374, 6.056, 6.186], [-12.002, 6.056, 6.186], [-7.221, 3.028, 6.254], [-2.407, 3.028, 6.254], [-12.035, 3.028, 6.254], [-5.253, 3.028, 6.551], [-0.439, 3.028, 6.551], [-10.067, 3.028, 6.551], [-7.653, 6.055, 7.674], [-2.839, 6.055, 7.674], [-12.467, 6.055, 7.674], [-9.625, 6.056, 7.948], [-4.811, 6.056, 7.948], [-14.439, 6.056, 7.948], [-9.577, 3.028, 8.024], [-4.763, 3.028, 8.024], [-14.391, 3.028, 8.024], [-8.04, 3.029, 8.049], [-3.226, 3.029, 8.049], [-12.854, 3.029, 8.049], [-5.282, 1.761, 8.741], [-0.468, 1.761, 8.741], [-10.096, 1.761, 8.741], [-5.282, 4.295, 8.741], [-0.468, 4.295, 8.741], [-10.096, 4.295, 8.741], [-7.213, 1.497, 8.813], [-2.399, 1.497, 8.813], [-12.027, 1.497, 8.813], [-7.213, 4.559, 8.813], [-2.399, 4.559, 8.813], [-12.027, 4.559, 8.813], [-9.63, 1.537, 10.624], [-4.799, 1.534, 10.615], [-14.434, 1.534, 10.627], [-9.63, 4.524, 10.624], [-4.799, 4.526, 10.614], [-14.434, 4.525, 10.626], [-7.695, 1.27, 10.699], [-2.863, 1.268, 10.692], [-12.495, 1.27, 10.712], [-7.695, 4.79, 10.699], [-2.863, 4.79, 10.692], [-12.495, 4.79, 10.713], [-5.632, 0.002, 11.383], [-0.81, 0.001, 11.405], [-10.44, 0.002, 11.415], [-7.173, 0.002, 11.413], [-2.352, 0.001, 11.415], [-11.983, 0.002, 11.434], [-7.211, 3.03, 11.482], [-2.386, 3.029, 11.483], [-12.06, 3.03, 11.525], [-5.256, 3.031, 11.754], [-0.421, 3.03, 11.784], [-10.078, 3.031, 11.798], [-7.658, 0.002, 12.889], [-2.858, 0.001, 12.881], [-12.476, 0.002, 12.907], [-9.612, 0.002, 13.194], [-4.81, 0.002, 13.179], [-14.454, 0.001, 13.216], [-9.576, 3.03, 13.265], [-4.763, 3.03, 13.229], [-14.427, 3.029, 13.276], [-8.032, 3.031, 13.279], [-3.215, 3.029, 13.241], [-12.877, 3.031, 13.33], [-5.268, 1.75, 13.926], [-0.522, 1.75, 13.953], [-10.094, 1.751, 13.967], [-5.267, 4.31, 13.928], [-0.524, 4.308, 13.955], [-10.095, 4.308, 13.969], [-7.151, 1.514, 13.943], [-2.409, 1.508, 13.959], [-11.99, 1.512, 13.986], [-7.149, 4.549, 13.944], [-2.41, 4.551, 13.959], [-11.99, 4.551, 13.987], [-24.27, 7.53, 16.515], [-21.393, 7.529, 16.684], [-18.49, 7.529, 16.547], [-15.605, 7.534, 16.555], [-27.162, 7.521, 16.667], [-24.269, 10.598, 16.514], [-21.393, 10.587, 16.684], [-18.489, 10.59, 16.548], [-15.603, 10.588, 16.554], [-27.162, 10.596, 16.668], [-25.698, 9.061, 18.537], [-22.865, 9.061, 18.543], [-19.915, 9.059, 18.556], [-17.051, 9.062, 18.508], [-14.184, 9.06, 18.557], [-25.691, 6.033, 18.556], [-22.866, 6.032, 18.555], [-19.914, 6.032, 18.575], [-17.05, 6.033, 18.514], [-14.192, 6.032, 18.578], [-24.274, 7.548, 20.52], [-21.385, 7.548, 20.52], [-18.497, 7.548, 20.52], [-15.608, 7.548, 20.52], [-27.162, 7.548, 20.52], [-24.274, 10.576, 20.52], [-21.385, 10.576, 20.52], [-18.497, 10.576, 20.52], [-15.608, 10.576, 20.52], [-27.162, 10.576, 20.52], [-25.718, 9.062, 22.57], [-22.829, 9.062, 22.57], [-19.941, 9.062, 22.57], [-17.052, 9.062, 22.57], [-14.164, 9.062, 22.57], [-25.718, 6.034, 22.57], [-22.829, 6.034, 22.57], [-19.941, 6.034, 22.57], [-17.052, 6.034, 22.57], [-14.164, 6.034, 22.57]]}, "run_times": ["search of a film's placings with PET-MAD (136 atoms): 139 s on 16 vCPUs (AMD EPYC).", "r²SCAN+rVV10 relaxation of a slab, 5 runs (40 to 136 atoms): 37 to 252 s each on 16 vCPUs (AMD EPYC, Intel Xeon).", "r²SCAN+rVV10 levels of a slab (136 atoms): 83 s on 16 vCPUs (AMD EPYC)."]}